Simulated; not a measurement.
{"series": "CCHCHC* → CCHCC* + H*, on the clean faces of conductors", "what_changes": "the face", "about": "These values are gathered from the members' own records, and the series may have further members that aren't given here. A pair of members is compared in the methods that have both. The methods disagree on it if two put it in opposite orders, each by more than any stated margin, and it's otherwise too close to tell if one is within that margin. Signs are counted likewise. A percentage is null where the mean size is within the margin. Agreement between methods doesn't show that they're right.", "quantities": [{"quantity": "the reaction's energy, in eV", "methods_and_checks": ["Plane-wave PAW DFT. rev-vdW-DF2 made the structures and vibrations, from starts that learned potentials proposed, and r²SCAN+rVV10, optB88-vdW and RPBE are single points on those structures. optB88-vdW is close kin to rev-vdW-DF2, so their agreement shows little, and RPBE has no dispersion, so it binds large fragments too weakly. A star marks what is adsorbed. Each fragment is alone in its cell on a clean face, where a film that grows is crowded and rough. Energies are electronic, with no zero-point energy unless they say so. Against 9 binding energies of H, O and small molecules on Ru, Rh and Ir, derived from measurements, the mean absolute error was 0.33 eV (29% of the mean size) in rev-vdW-DF2, 0.49 (43%) in r²SCAN+rVV10, 0.33 (29%) in optB88-vdW and 0.29 (25%) in RPBE. In rev-vdW-DF2, all of them were too strong. RPBE's error is mostly that of NH₃ and two alkanes, which it binds too weakly or not at all. In rev-vdW-DF2, 7 differences between them of over 0.2 eV (0.61 on average) were 25% off, and 100% had the right sign. So rev-vdW-DF2 missed our pass mark (0.2 eV and 25%, with differences under 50% off and 85% right in sign). Trends between faces are barely tested. No measured case had a halogen, a precursor or a large ligand, or was on Mo or a compound."], "members": [{"member": "Co(0001)", "note": "CCHCHC* changes the cell's moment by -4.0 μB in rev-vdW-DF2, but by -1.8 in r²SCAN+rVV10, so their magnetic states may differ. CCHCC* changes the cell's moment by -3.0 μB in rev-vdW-DF2, but by -1.0 in r²SCAN+rVV10, so their magnetic states may differ.", "rev-vdW-DF2": 0.38, "r²SCAN+rVV10": 0.0, "optB88-vdW": 0.45, "RPBE": 0.44}, {"member": "Mo(110)", "rev-vdW-DF2": -0.01, "r²SCAN+rVV10": -0.05, "optB88-vdW": 0.05, "RPBE": 0.08}, {"member": "Rh(211)", "rev-vdW-DF2": 0.57, "r²SCAN+rVV10": 0.58, "optB88-vdW": 0.7, "RPBE": 0.71}, {"member": "W(110)", "rev-vdW-DF2": -0.03, "r²SCAN+rVV10": -0.11, "optB88-vdW": 0.05, "RPBE": 0.05}], "agreement": {"margin": 0.05, "all methods but RPBE": {"on_each_member's_sign": {"agree": 1, "disagree": 0, "too_close_to_tell": 3}, "on_each_pair's_order": {"agree": 4, "disagree": 0, "too_close_to_tell": 2}}, "all methods": {"on_each_member's_sign": {"agree": 1, "disagree": 0, "too_close_to_tell": 3}, "on_each_pair's_order": {"agree": 4, "disagree": 0, "too_close_to_tell": 2}}, "r²SCAN+rVV10 against rev-vdW-DF2": {"on_each_member's_sign": {"agree": 1, "disagree": 0, "too_close_to_tell": 3}, "on_each_pair's_order": {"agree": 4, "disagree": 0, "too_close_to_tell": 2}, "mean_difference": -0.122, "mean_absolute_difference_as_percent_of_the_mean_size": 51.5, "mean_absolute_difference_in_changes_between_members_as_percent_of_their_mean_size": 55.3}, "optB88-vdW against rev-vdW-DF2": {"on_each_member's_sign": {"agree": 2, "disagree": 0, "too_close_to_tell": 2}, "on_each_pair's_order": {"agree": 5, "disagree": 0, "too_close_to_tell": 1}, "mean_difference": 0.085, "mean_absolute_difference_as_percent_of_the_mean_size": 34.3, "mean_absolute_difference_in_changes_between_members_as_percent_of_their_mean_size": 10.0}, "RPBE against rev-vdW-DF2": {"on_each_member's_sign": {"agree": 2, "disagree": 0, "too_close_to_tell": 2}, "on_each_pair's_order": {"agree": 5, "disagree": 0, "too_close_to_tell": 1}, "mean_difference": 0.0925, "mean_absolute_difference_as_percent_of_the_mean_size": 37.4, "mean_absolute_difference_in_changes_between_members_as_percent_of_their_mean_size": 11.4}}}, {"quantity": "the barrier, as the rise from the reactants to the highest of them, the top and the products, in eV", "methods_and_checks": ["Plane-wave PAW DFT. rev-vdW-DF2 made the structures and vibrations, from starts that learned potentials proposed, and r²SCAN+rVV10, optB88-vdW and RPBE are single points on those structures. optB88-vdW is close kin to rev-vdW-DF2, so their agreement shows little, and RPBE has no dispersion, so it binds large fragments too weakly. A star marks what is adsorbed. Each fragment is alone in its cell on a clean face, where a film that grows is crowded and rough. Energies are electronic, with no zero-point energy unless they say so. Against 15 barriers of small molecules on Ru, Rh, Ir and NiAl, derived from measurements (three are those of functionals that match molecular beams, one of them RPBE), the mean absolute error was 0.41 eV (46% of the mean size) in rev-vdW-DF2, 0.50 (55%) in r²SCAN+rVV10, 0.35 (39%) in optB88-vdW and 0.16 (18%) in RPBE. On average rev-vdW-DF2 put the 7 from the gas 0.56 eV (77%) too low, the 5 splittings on the surface 0.29 eV (31%) too low and the 3 recombinations 0.28 eV (22%) too high. In rev-vdW-DF2, 29 differences between them of over 0.2 eV (0.87 on average) were 58% off, and 86% had the right sign. So rev-vdW-DF2 missed our pass mark (0.2 eV and 25%, with differences under 50% off and 85% right in sign). RPBE met it. Trends between faces are barely tested. No measured case had a halogen, a precursor or a large ligand, or was on Mo or a silicide."], "members": [{"member": "Co(0001)", "note": "CCHCHC* changes the cell's moment by -4.0 μB in rev-vdW-DF2, but by -1.8 in r²SCAN+rVV10, so their magnetic states may differ. CCHCC* changes the cell's moment by -3.0 μB in rev-vdW-DF2, but by -1.0 in r²SCAN+rVV10, so their magnetic states may differ. The top changes the cell's moment by -3.7 μB in rev-vdW-DF2, but by -1.4 in r²SCAN+rVV10, so their magnetic states may differ.", "rev-vdW-DF2": 1.34, "r²SCAN+rVV10": 1.19, "optB88-vdW": 1.43, "RPBE": 1.43}, {"member": "Mo(110)", "rev-vdW-DF2": 0.96, "r²SCAN+rVV10": 1.0, "optB88-vdW": 1.04, "RPBE": 1.05}, {"member": "Rh(211)", "rev-vdW-DF2": 1.16, "r²SCAN+rVV10": 1.22, "optB88-vdW": 1.3, "RPBE": 1.31}, {"member": "W(110)", "rev-vdW-DF2": 0.98, "r²SCAN+rVV10": 1.03, "optB88-vdW": 1.07, "RPBE": 1.08}], "agreement": {"margin": 0.05, "all methods but RPBE": {"on_each_member's_sign": {"agree": 4, "disagree": 0}, "on_each_pair's_order": {"agree": 4, "disagree": 0, "too_close_to_tell": 2}}, "all methods": {"on_each_member's_sign": {"agree": 4, "disagree": 0}, "on_each_pair's_order": {"agree": 4, "disagree": 0, "too_close_to_tell": 2}}, "r²SCAN+rVV10 against rev-vdW-DF2": {"on_each_member's_sign": {"agree": 4, "disagree": 0}, "on_each_pair's_order": {"agree": 4, "disagree": 0, "too_close_to_tell": 2}, "mean_difference": 0.0, "mean_absolute_difference_as_percent_of_the_mean_size": 6.8, "mean_absolute_difference_in_changes_between_members_as_percent_of_their_mean_size": 48.5}, "optB88-vdW against rev-vdW-DF2": {"on_each_member's_sign": {"agree": 4, "disagree": 0}, "on_each_pair's_order": {"agree": 5, "disagree": 0, "too_close_to_tell": 1}, "mean_difference": 0.1, "mean_absolute_difference_as_percent_of_the_mean_size": 9.0, "mean_absolute_difference_in_changes_between_members_as_percent_of_their_mean_size": 13.6}, "RPBE against rev-vdW-DF2": {"on_each_member's_sign": {"agree": 4, "disagree": 0}, "on_each_pair's_order": {"agree": 5, "disagree": 0, "too_close_to_tell": 1}, "mean_difference": 0.108, "mean_absolute_difference_as_percent_of_the_mean_size": 9.7, "mean_absolute_difference_in_changes_between_members_as_percent_of_their_mean_size": 14.4}}}]}